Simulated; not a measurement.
{"formula": "CdUO4", "space_group": "Cmmm", "property": "infrared spectrum", "method": {"name": "r²SCAN, from the harmonic vibrations at Γ and the Born charges", "program": "dft", "known_error": "In our tests of r²SCAN on 200 measured infrared and Raman lines of 41 crystals, half of the frequencies were within 1.6% and nine in ten within 7%, soft ones worst, but no intensity was compared with a measurement."}, "notes": ["By symmetry, the optical modes are 2Ag + 2B1g + B2g + B3g, seen in Raman spectra alone; and 3B1u + 3B2u + 3B3u, seen in infrared spectra alone.", "Only a few kinds of bond are examined in naming a mode's motion, so it may also stretch others.", "The lines are at their harmonic, transverse frequencies. Stability away from Γ wasn't calculated. Intensities are areas, averaged over directions and for a mole of the formula as it's written. A relative one has the largest as 100, and is null where symmetry forbids the line. Brackets give the direction of the field that is absorbed. Only the main shares of the kinetic energy are given.", "In our test on UO₂F₂, two programs' U–O stretches differed by 5 to 7%.", "The values leave out spin–orbit coupling.", "The remaining notes are on the crystal's structure and ground state.", "Where empty 5f levels set the gap, that in r²SCAN can be far narrower than a hybrid functional's, and we haven't tested it against measurement.", "With spin–orbit coupling a gap in r²SCAN is usually too narrow, so it needn't be nearer the real one than the gap without."], "caution": "Some of these results are doubtful; see the notes after them.", "values": {"infrared_active_lines": 9, "strongest_line_cm-1": 597, "its_intensity_km_per_mol": 2162, "total_intensity_km_per_mol": 5775, "highest_polar_longitudinal_frequency_cm-1": 795, "lines": [{"frequency_cm-1": 85, "symmetry": "B1g", "relative_intensity": null, "raman_active": true, "kinetic_energy": "O 100%"}, {"frequency_cm-1": 112, "symmetry": "B1u (∥ c)", "relative_intensity": 0, "raman_active": false, "kinetic_energy": "Cd 66%, U 31%"}, {"frequency_cm-1": 138, "symmetry": "B3u (∥ a)", "relative_intensity": 9, "raman_active": false, "kinetic_energy": "Cd 71%, U 16%"}, {"frequency_cm-1": 163, "symmetry": "B2u (∥ b)", "relative_intensity": 4, "raman_active": false, "kinetic_energy": "Cd 71%, U 19%"}, {"frequency_cm-1": 211, "symmetry": "B2u (∥ b)", "relative_intensity": 6, "raman_active": false, "kinetic_energy": "O 82%, U 16%"}, {"frequency_cm-1": 227, "symmetry": "B3g", "relative_intensity": null, "raman_active": true, "kinetic_energy": "O 100%", "motion": "stretches U–O"}, {"frequency_cm-1": 289, "symmetry": "B3u (∥ a)", "relative_intensity": 2, "raman_active": false, "kinetic_energy": "O 84%"}, {"frequency_cm-1": 298, "symmetry": "B2g", "relative_intensity": null, "raman_active": true, "kinetic_energy": "O 100%"}, {"frequency_cm-1": 315, "symmetry": "B1g", "relative_intensity": null, "raman_active": true, "kinetic_energy": "O 100%"}, {"frequency_cm-1": 326, "symmetry": "B1u (∥ c)", "relative_intensity": 84, "raman_active": false, "kinetic_energy": "O 85%", "motion": "stretches U–O"}, {"frequency_cm-1": 397, "symmetry": "B1u (∥ c)", "relative_intensity": 34, "raman_active": false, "kinetic_energy": "O 97%", "motion": "stretches U–O"}, {"frequency_cm-1": 476, "symmetry": "B2u (∥ b)", "relative_intensity": 29, "raman_active": false, "kinetic_energy": "O 92%", "motion": "stretches U–O"}, {"frequency_cm-1": 483, "symmetry": "Ag", "relative_intensity": null, "raman_active": true, "kinetic_energy": "O 100%", "motion": "stretches U–O"}, {"frequency_cm-1": 597, "symmetry": "B3u (∥ a)", "relative_intensity": 100, "raman_active": false, "kinetic_energy": "O 88%", "motion": "stretches U–O"}, {"frequency_cm-1": 720, "symmetry": "Ag", "relative_intensity": null, "raman_active": true, "kinetic_energy": "O 100%", "motion": "stretches U–O"}]}, "structure": {"cell": {"a": 6.871, "b": 7.059, "c": 3.526}, "sites": [["Cd", "2a", 0, 0, 0], ["U", "2c", 0.5, 0, 0.5], ["O", "4h", 0.217, 0, 0.5], ["O", "4i", 0, 0.32, 0]], "relaxed_in": "r²SCAN", "starting_structure": "a measured one from the Crystallography Open Database"}, "ground_state": {"method": "r²SCAN", "program": "dft", "energy_above_hull_meV_per_atom": 0, "magnetic_order": "none"}, "notes_on_the_results": {"notes": ["The second strongest line, at 326 cm⁻¹, is 84% as strong as the strongest, so a small error could make them change places.", "The Born charges, as means over directions and each element's atoms, are 2.80 for Cd, 6.20 for U and −2.25 for O. A line's dipole needn't follow from the mean Born charges, since their principal values run from 3.43 to 8.45 for U and from −4.10 to −0.81 for O."]}, "run_times": {"this_property": ["r²SCAN DFPT Γ-point phonons, permittivity and Born charges with their ground state (6 atoms, 160 k-points, 640-point k-mesh for the field's response in a reduced basis, 1,200-point k-mesh for the sum of the electric susceptibility): 91 s on 16 vCPUs (AMD EPYC)."]}}